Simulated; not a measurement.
{"formula": "KErTe2", "space_group": "R-3m", "property": "effective masses", "method": {"name": "r²SCAN+rVV10 without spin–orbit coupling or phonons, as the bare bands' conductivity masses, averaged over each edge's carriers at 300 K", "program": "Our DFT code and BoltzTraP2 26.3.1", "known_error": "We have no test with 4f electrons in the core, and in our tests against HSE06 with spin–orbit coupling, r²SCAN's mean masses were 8% off for the electrons of 12 semiconductors and 13% off for the holes of nine, which were mostly too light."}, "notes": ["A carrier's mass is the harmonic mean over directions.", "The distance to the next band is the least at one k-point, among the states within 0.1 eV of the edge.", "Spin–orbit coupling on its heavy atoms can change the masses markedly.", "Real 4f levels, which are left out, can lie within the gap, and then take the place of a band edge.", "Spin–orbit coupling splits a degenerate valence top, and can make the holes' density-of-states mass lighter.", "Coordinates of k are in the reciprocal axes of the conventional cell.", "The remaining notes are on the crystal's structure and ground state.", "Er is calculated as trivalent, with its 4f electrons held in the core, so their moment and levels are left out. Its PAW file is pslibrary's, regenerated with an added f projector that was set by agreement with VASP.", "The gap in r²SCAN+rVV10 is typically 20 to 30% too narrow, by our tests.", "With spin–orbit coupling a gap in r²SCAN+rVV10 is usually too narrow, so it needn't be nearer the real one than the gap without.", "The ground state's values with spin–orbit coupling are our DFT code's without it, plus the changes that VASP finds in r²SCAN, since our DFT code can't add it with our PAW files that hold 4f electrons in the core."], "caution": "The crystal's structure or ground state is in some doubt; see the notes after the results.", "values": {"electron_mass_mₑ": 0.47, "electron_masses_by_direction_mₑ": {"in the ab plane": 0.4, "along c": 0.74}, "electron_density_of_states_mass_mₑ": 1.4, "effective_density_of_conduction_states_at_300_K_per_cm3": 4e+19, "conduction_bottom_at": "zone-boundary point k = (0, 0.5, 1)", "distance_to_the_next_conduction_band_eV": 1.91, "hole_mass_mₑ": 0.5, "hole_masses_by_direction_mₑ": {"in the ab plane": 0.36, "along c": 2.3}, "hole_density_of_states_mass_mₑ": 1.0, "effective_density_of_valence_states_at_300_K_per_cm3": 2.5e+19, "valence_top_at": "Γ", "distance_to_the_next_valence_band_eV": 0.0}, "structure": {"cell": {"a": 4.42, "c": 24.286}, "sites": [["K", "3a", 0, 0, 0], ["Er", "3b", 0, 0, 0.5], ["Te", "6c", 0, 0, 0.2365]], "relaxed_in": "r²SCAN+rVV10", "starting_structure": "a measured one from the Crystallography Open Database"}, "ground_state": {"method": "r²SCAN+rVV10", "program": "our DFT code", "energy_above_hull_meV_per_atom": 0, "magnetic_order_without_4f_moments": "none"}, "notes_on_the_results": {"notes": ["Two bands meet at the valence top.", "The remaining notes are on the crystal's structure and ground state.", "The ground state's band edges weren't searched for again with spin–orbit coupling, so its gap with that may be too wide."]}, "run_times": {"this_property": ["Our DFT code, r²SCAN+rVV10 single point with band energies, 4 runs (4 atoms, 75 k-points): from 6 s (bands at 50 k-points) to 15 s (bands at 251 k-points) on 4 vCPUs (AMD EPYC), summing to 45 s.", "Our DFT code, r²SCAN+rVV10 single point with band energies, 2 runs (4 atoms, 75 k-points, bands at 320 k-points): 5 to 6 s each on 16 vCPUs (AMD EPYC).", "BoltzTraP2, band interpolation and Boltzmann transport (4 atoms, 4 bands, 711 irreducible k-points): 38 s on 4 vCPUs (AMD EPYC).", "Together these used 8.5 vCPU-minutes."]}}